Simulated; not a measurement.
{"material": "amorphous SiO₂/largely crystalline HfO₂ with an oxide layer of 75% V and 25% Ta", "family": "dipole layers between amorphous silica and largely crystalline hafnia", "design": {"dopant": "Ta", "codopant": "V", "share": 75}, "added_cations_1e14_per_cm2": {"Ta": 1.81, "V": 5.44}, "method": "Learned potentials made this structure. NEP89 quenched the two films, and PET-MAD relaxed them, and then, with every mass set to 25 u, melted the middle of the stack at 5000 K, held it at 3200 K for 4.5 ps, cooled it to 1400 K in 9 ps and then to 100 K, and relaxed it. r²SCAN at 500 eV (PAW, Γ point, dipole correction) then relaxed it for up to 12 steps, towards 0.12 eV/Å. Atoms tagged 0 stayed where the potentials put them, and those tagged 2 moved as one body. The undoped stacks' and crystalline oxides' values were calculated beforehand in the DFT code, with the same PAW files. A threshold shift is the vacuum step of a blank, which is the same stack with a layer of HfO₂, less this stack's.", "check_against_measurements": "This method missed its check: for six elements, differences between mean shifts were 0.32 V off, where 0.25 was allowed and predicting no change gives 0.44. That supports a large change's direction, and not its size. The other quantities are unchecked. No measured shift was compared for V.", "limits": "There is no silicon channel, gate metal or fixed charge, and the layer was put at the interface by hand. The potentials have no explicit long-range electrostatics. PET-MAD's energies favour large dipoles more than r²SCAN's do, so it probably exaggerates differences between layers. The slab's free faces can set its gap. The melt's height is fixed by an assumed volume for each oxide, which the added thickness mostly repeats.", "note": "This is one small glass. Its step scatters from glass to glass by 0.6 to 1.2 V, depending on the layer, so only the mean of many is a prediction. A state's shares are as the DFT code divides it among the atoms, and another division would give other shares.", "zero_of_the_shifts": "The blank only adds HfO₂ to HfO₂, which should shift nothing, yet its vacuum step lies 0.26 ± 0.05 V from that of the stack with no layer, for an unknown cause. So the zero of these shifts is unsure by about that much, and those from the blank were mostly more negative than the measured ones.", "threshold_shift_of_all_cells_V": {"mean": -0.383, "standard_error": 0.068, "cells": 124, "mean_from_the_stack_with_no_layer": -0.123}, "r2SCAN": {"vacuum_step_hafnia_less_silica_eV": -2.262, "slab_gap_eV": 1.749, "highest_filled_state_shares": {"O": 0.96, "Si": 0.03, "Hf": 0.0, "V": 0.01, "Ta": 0.0}, "lowest_empty_state_shares": {"O": 0.25, "Si": 0.0, "Hf": 0.03, "V": 0.72, "Ta": 0.0}, "threshold_shift_V": 0.64, "largest_force_left_eV_per_angstrom": 0.096, "dopants": {"Ta": {"effective_coordination_number": 4.51, "oxygen_bond_angstrom": 1.906, "share_of_its_oxygens_on_Si": 0.22, "share_of_its_oxygens_on_Hf": 0.33}, "V": {"effective_coordination_number": 3.75, "oxygen_bond_angstrom": 1.715, "share_of_its_oxygens_on_Si": 0.32, "share_of_its_oxygens_on_Hf": 0.44}}, "Si_O_Si_bridges": 43, "oxygens_on_one_Si": 10, "O_O_bonds": 0}, "structure_from_the_learned_potentials": {"cell_angstrom": [10.5, 10.5, 30.0], "elements": "O Si O Si O O O Si Si Si Si O O O O O O O Si O O O O O O O O Si Si O O O Si Si Si Si O O O O O Si O Si Si O O Si O O O Si Si Si O O Si O O O O O O O O O O Si Si O O Si O O O O Hf O Hf O Hf O O O O O O O Hf O O O O Hf O Hf Hf Hf Hf Hf O O O O O O O O Hf Hf O O O O O O O O Hf Hf O O Hf O Hf O O Hf O Hf O Hf O O Hf O Hf O Hf Hf O Hf O O O O O O O O O O O O V O O O V O O Ta V V O V O O V Ta O O", "tags": "1110001101110111100011001101110100101100111100011110000000010000010000011221121111111212211212212211222212111121112221121222222221121121221211221111111111111111111111111111", "positions_angstrom": [[7.889, 3.961, 11.818], [5.236, 2.568, 10.869], [6.205, 2.672, 9.553], [8.991, 2.382, 6.452], [5.299, 9.043, 7.351], [9.316, 6.219, 5.366], [1.049, 9.482, 17.221], [7.18, 0.462, 11.737], [4.609, 7.704, 7.934], [0.51, 4.962, 10.448], [7.776, 10.103, 14.6], [1.956, 0.472, 10.74], [9.418, 9.768, 7.714], [9.453, 2.716, 13.672], [7.078, 5.464, 9.878], [2.434, 7.769, 10.206], [3.974, 5.435, 9.748], [3.86, 3.095, 8.24], [1.38, 1.75, 6.811], [6.755, 5.609, 5.359], [2.23, 1.407, 13.52], [4.796, 7.744, 9.563], [10.026, 8.776, 5.365], [5.055, 3.831, 6.1], [5.391, 4.044, 11.549], [8.079, 1.104, 10.493], [8.08, 2.36, 7.806], [3.76, 6.889, 10.515], [9.316, 3.876, 12.506], [0.751, 6.334, 11.287], [10.437, 7.407, 7.564], [7.829, 0.502, 13.238], [5.292, 5.45, 6.032], [2.692, 6.386, 6.383], [2.829, 1.146, 9.55], [8.342, 5.941, 8.992], [6.621, 6.346, 12.272], [9.728, 5.368, 9.56], [0.071, 2.704, 6.724], [8.96, 0.892, 5.748], [1.748, 4.277, 9.659], [9.891, 3.931, 14.711], [0.02, 3.788, 11.455], [1.008, 7.919, 10.974], [9.948, 10.167, 6.215], [8.339, 5.241, 7.551], [8.464, 3.611, 5.533], [7.361, 1.636, 9.088], [6.854, 9.365, 11.504], [9.25, 9.905, 15.254], [5.821, 1.359, 11.784], [4.161, 2.634, 6.717], [5.199, 0.071, 7.866], [8.218, 5.172, 5.932], [0.951, 0.298, 6.213], [2.693, 2.35, 6.046], [10.4, 7.28, 5.933], [2.547, 5.174, 7.476], [3.906, 0.121, 8.844], [10.428, 8.563, 9.926], [8.208, 7.57, 8.833], [5.4, 6.366, 7.399], [3.919, 6.022, 5.349], [6.625, 0.3, 8.574], [1.715, 1.569, 8.374], [3.698, 2.229, 10.485], [4.995, 1.237, 6.74], [9.597, 8.398, 8.564], [3.162, 4.442, 8.804], [3.12, 7.67, 7.277], [1.366, 6.71, 5.531], [6.714, 4.984, 11.378], [2.868, 4.525, 18.845], [1.857, 9.692, 24.647], [1.858, 6.194, 24.651], [6.94, 5.786, 17.231], [4.035, 4.525, 20.48], [1.856, 2.692, 24.647], [2.67, 8.151, 16.439], [0.152, 6.108, 20.992], [3.966, 0.972, 20.442], [2.916, 6.323, 20.563], [0.855, 1.172, 15.604], [5.413, 6.311, 20.946], [3.689, 9.878, 12.482], [4.262, 4.445, 22.638], [5.684, 4.48, 19.251], [9.512, 4.45, 22.636], [3.008, 7.943, 24.223], [5.492, 9.85, 20.879], [2.873, 9.705, 20.802], [9.516, 7.942, 22.638], [6.769, 0.225, 15.755], [3.005, 0.943, 24.22], [6.783, 0.945, 22.834], [1.557, 6.158, 18.95], [0.422, 9.692, 23.118], [5.673, 6.194, 23.122], [4.018, 8.034, 20.448], [9.445, 7.788, 20.544], [9.509, 0.949, 22.635], [1.537, 4.445, 22.833], [9.549, 9.696, 24.586], [9.547, 2.697, 24.587], [8.2, 6.05, 20.407], [9.55, 6.194, 24.593], [2.921, 2.727, 20.554], [5.619, 8.159, 19.14], [1.397, 9.757, 19.266], [9.499, 4.357, 20.48], [6.787, 4.446, 22.832], [5.195, 1.199, 18.596], [0.143, 2.675, 21.002], [2.328, 2.741, 16.951], [4.259, 0.944, 22.637], [7.11, 6.194, 24.65], [4.3, 9.695, 24.595], [8.051, 9.521, 21.114], [6.618, 2.629, 19.312], [8.254, 0.945, 24.219], [2.648, 0.839, 18.901], [4.3, 6.192, 24.591], [8.259, 7.943, 24.222], [1.542, 7.944, 22.831], [3.005, 4.442, 24.221], [7.106, 2.696, 24.648], [6.79, 7.943, 22.833], [5.669, 2.695, 23.121], [7.108, 9.693, 24.648], [9.392, 1.029, 20.537], [8.136, 2.668, 20.666], [5.67, 9.693, 23.122], [1.714, 6.562, 17.04], [0.072, 9.722, 20.926], [0.42, 2.695, 23.118], [4.22, 1.73, 15.519], [8.257, 4.445, 24.221], [1.534, 0.944, 22.831], [1.708, 2.74, 18.808], [0.422, 6.195, 23.122], [5.411, 2.542, 20.933], [6.624, 6.375, 19.241], [4.264, 7.95, 22.64], [4.296, 2.694, 24.59], [8.249, 3.996, 18.658], [3.857, 6.57, 12.11], [8.898, 7.814, 12.272], [2.878, 8.198, 18.683], [0.142, 1.04, 18.997], [0.342, 4.422, 18.96], [0.912, 3.808, 15.088], [9.51, 5.094, 13.617], [4.214, 9.65, 16.661], [3.748, 7.064, 15.071], [7.354, 7.973, 12.514], [1.709, 6.198, 13.764], [1.67, 9.206, 14.849], [1.145, 8.958, 12.224], [7.005, 9.523, 19.805], [8.918, 4.054, 15.996], [7.981, 8.188, 19.065], [2.458, 2.669, 15.032], [0.482, 10.094, 15.683], [2.222, 10.43, 12.416], [6.545, 2.909, 17.104], [3.253, 5.988, 13.782], [7.161, 8.646, 14.154], [7.621, 0.552, 19.2], [7.615, 4.234, 17.098], [5.159, 0.689, 16.663], [3.376, 4.195, 14.298], [0.323, 7.876, 19.161]]}, "structure_after_r2SCAN": {"cell_angstrom": [10.5, 10.5, 30.0], "elements": "O Si O Si O O O Si Si Si Si O O O O O O O Si O O O O O O O O Si Si O O O Si Si Si Si O O O O O Si O Si Si O O Si O O O Si Si Si O O Si O O O O O O O O O O Si Si O O Si O O O O Hf O Hf O Hf O O O O O O O Hf O O O O Hf O Hf Hf Hf Hf Hf O O O O O O O O Hf Hf O O O O O O O O Hf Hf O O Hf O Hf O O Hf O Hf O Hf O O Hf O Hf O Hf Hf O Hf O O O O O O O O O O O O V O O O V O O Ta V V O V O O V Ta O O", "tags": "1110001101110111100011001101110100101100111100011110000000010000010000011221121111111212211212212211222212111121112221121222222221121121221211221111111111111111111111111111", "positions_angstrom": [[7.873, 3.939, 11.934], [5.264, 2.51, 10.874], [6.224, 2.652, 9.563], [8.991, 2.382, 6.452], [5.299, 9.043, 7.351], [9.316, 6.219, 5.366], [1.379, 9.251, 16.992], [7.261, 0.413, 11.674], [4.609, 7.704, 7.934], [0.508, 4.938, 10.416], [8.099, 9.971, 14.434], [1.963, 0.417, 10.706], [9.418, 9.768, 7.714], [9.597, 2.634, 13.597], [7.121, 5.414, 9.91], [2.422, 7.666, 10.146], [4.026, 5.41, 9.718], [3.86, 3.095, 8.24], [1.38, 1.75, 6.811], [6.755, 5.609, 5.359], [2.533, 1.258, 13.387], [4.809, 7.749, 9.558], [10.026, 8.776, 5.365], [5.055, 3.831, 6.1], [5.394, 3.986, 11.558], [8.139, 1.089, 10.444], [8.08, 2.36, 7.806], [3.785, 6.858, 10.467], [9.36, 3.807, 12.465], [0.779, 6.26, 11.326], [10.437, 7.407, 7.564], [8.025, 0.424, 13.118], [5.292, 5.45, 6.032], [2.692, 6.386, 6.383], [2.831, 1.137, 9.537], [8.342, 5.941, 8.992], [6.587, 6.298, 12.278], [9.765, 5.431, 9.53], [0.071, 2.704, 6.724], [8.96, 0.892, 5.748], [1.771, 4.266, 9.666], [10.211, 3.821, 14.573], [-0.041, 3.706, 11.313], [1.015, 7.834, 10.943], [9.948, 10.167, 6.215], [8.339, 5.241, 7.551], [8.464, 3.611, 5.533], [7.379, 1.626, 9.073], [6.915, 9.322, 11.442], [9.605, 9.729, 14.986], [5.9, 1.311, 11.781], [4.161, 2.634, 6.717], [5.199, 0.071, 7.866], [8.218, 5.172, 5.932], [0.951, 0.298, 6.213], [2.693, 2.35, 6.046], [10.4, 7.28, 5.933], [2.547, 5.174, 7.476], [3.906, 0.121, 8.844], [10.449, 8.526, 9.919], [8.208, 7.57, 8.833], [5.4, 6.366, 7.399], [3.919, 6.022, 5.349], [6.625, 0.3, 8.574], [1.715, 1.569, 8.374], [3.721, 2.178, 10.499], [4.995, 1.237, 6.74], [9.597, 8.398, 8.564], [3.162, 4.442, 8.804], [3.12, 7.67, 7.277], [1.366, 6.71, 5.531], [6.713, 4.929, 11.396], [3.209, 4.26, 18.628], [2.277, 9.444, 24.378], [2.278, 5.946, 24.383], [7.198, 5.605, 16.943], [4.406, 4.305, 20.229], [2.275, 2.443, 24.379], [3.053, 7.999, 16.212], [0.567, 5.855, 20.728], [4.364, 0.746, 20.2], [3.323, 6.114, 20.266], [1.143, 1.007, 15.463], [5.818, 6.064, 20.688], [3.808, 9.67, 12.192], [4.682, 4.196, 22.369], [6.013, 4.241, 18.995], [9.931, 4.202, 22.368], [3.428, 7.695, 23.954], [5.923, 9.595, 20.606], [3.297, 9.467, 20.565], [9.935, 7.694, 22.37], [7.161, 0.074, 15.64], [3.424, 0.694, 23.952], [7.203, 0.697, 22.566], [1.929, 5.897, 18.68], [0.842, 9.444, 22.849], [6.092, 5.946, 22.854], [4.437, 7.811, 20.167], [9.855, 7.551, 20.287], [9.928, 0.7, 22.366], [1.957, 4.196, 22.564], [9.968, 9.448, 24.317], [9.966, 2.448, 24.319], [8.598, 5.845, 20.234], [9.97, 5.946, 24.325], [3.325, 2.49, 20.342], [6.055, 7.891, 18.875], [1.806, 9.513, 19.02], [9.884, 4.128, 20.221], [7.207, 4.197, 22.563], [5.555, 1.019, 18.374], [0.557, 2.435, 20.715], [2.664, 2.528, 16.76], [4.678, 0.695, 22.369], [7.529, 5.945, 24.382], [4.719, 9.447, 24.327], [8.486, 9.301, 20.842], [6.992, 2.417, 19.057], [8.674, 0.696, 23.951], [3.021, 0.621, 18.68], [4.719, 5.943, 24.322], [8.678, 7.695, 23.953], [1.962, 7.695, 22.563], [3.424, 4.193, 23.953], [7.526, 2.448, 24.38], [7.209, 7.694, 22.565], [6.088, 2.447, 22.853], [7.528, 9.444, 24.38], [9.768, 0.761, 20.265], [8.554, 2.417, 20.354], [6.09, 9.445, 22.854], [2.142, 6.365, 16.811], [0.501, 9.481, 20.676], [0.839, 2.446, 22.85], [4.598, 1.61, 15.279], [8.676, 4.196, 23.952], [1.953, 0.695, 22.562], [2.051, 2.488, 18.631], [0.841, 5.947, 22.853], [5.834, 2.3, 20.692], [7.047, 6.105, 19.004], [4.684, 7.701, 22.372], [4.716, 2.445, 24.321], [8.505, 3.951, 18.478], [3.931, 6.53, 12.047], [8.92, 7.62, 11.996], [3.309, 8.048, 18.412], [0.502, 0.781, 18.736], [0.674, 4.19, 18.677], [1.24, 3.63, 14.85], [9.745, 5.006, 13.549], [4.559, 9.525, 16.418], [4.171, 6.909, 14.913], [7.416, 7.881, 12.376], [1.957, 6.114, 13.835], [2.077, 9.119, 14.632], [1.197, 8.875, 12.184], [7.421, 9.264, 19.529], [9.366, 3.96, 15.95], [8.409, 7.937, 18.801], [2.8, 2.518, 14.853], [0.825, 9.923, 15.471], [2.362, 10.273, 12.31], [6.941, 2.69, 16.864], [3.498, 5.861, 13.696], [7.433, 8.532, 14.02], [7.993, 0.292, 18.911], [7.933, 4.084, 16.868], [5.514, 0.559, 16.435], [3.683, 4.076, 14.144], [0.742, 7.633, 18.92]]}, "run_times": ["melt and quench of 2 cells with the learned potential PET-MAD, 64 runs (172 atoms): 4,335 to 5,712 s each on 4 vCPUs (AMD EPYC).", "r²SCAN relaxation, 128 runs (172 atoms): 114 to 1,247 s each on 16 vCPUs (AMD EPYC, Intel Xeon).", "HSE06 single point, 4 runs (172 atoms): 740 to 2,369 s each on 16 vCPUs (AMD EPYC, Intel Xeon)."]}